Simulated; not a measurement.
{"formula": "Pr(SO4)Cl", "space_group": "P2_1/c", "property": "surface energy and band edges", "of": {"face": "(1 1 -2)", "termination": "O, with O at 0.50 Å beneath it as cut"}, "method": {"name": "r²SCAN on a slab, with HSE06 for the band edges that are marked so", "program": "our DFT code", "known_error": "In our tests on ten faces, ionisation energies were on average 0.4 eV off in HSE06 and 0.8 in r²SCAN, and up to 1.1 and 1.7 too low (MgO), and seven faces' affinities 0.3 and 0.4 eV off on average, and up to 0.9 and 1.2; the surface energy is untested."}, "notes": ["The band edges are the crystal's own, and leave out the face's states in the gap.", "The cut isn't flat, but goes round some atoms.", "The cut breaks 6.9 Pr–O (2.46 to 2.54 Å) and 3.5 Pr–Cl (2.90 to 2.92 Å) bonds per nm², for the two new faces together.", "The band edges leave out the 4f levels of Pr, which may really lie in the gap and set the ionisation energy or the affinity.", "The slab is bare and stoichiometric. A learned potential (PET-OMat) chose its cut and starting positions, from which r²SCAN relaxed it, with its middle held. A reconstruction may have been missed.", "The remaining notes are on the crystal's structure and ground state.", "Pr is calculated as trivalent, with its 4f electrons held in the core, so their moment and levels are left out. Its PAW file is pslibrary's, regenerated with an added f projector that was set by agreement with VASP.", "Pr's filled 4f level can really lie above the anions' bands, and narrow the gap greatly.", "The gap in r²SCAN is usually too narrow, unless a real 4f level lies inside it."], "values": {"surface_energy_J_per_m2": 0.41, "ionisation_energy_eV": 8.23, "electron_affinity_eV": 2.89, "ionisation_energy_hse06_eV": 8.86, "electron_affinity_hse06_eV": 2.59, "gap_at_face_eV": 5.03, "filled_surface_states_above_valence_top_eV": 0.3, "tensile_surface_stress_averaged_over_directions_N_per_m": 1.2, "outer_atoms_move_out_from_slab_middle_A": {"O": -0.33}}, "structure": {"cell": {"a": 6.702, "b": 8.12, "c": 8.584, "beta": 114.07}, "sites": [["Pr", "4e", 0.1141, 0.1954, 0.2243], ["S", "4e", 0.278, 0.583, 0.0652], ["Cl", "4e", 0.2324, 0.0358, 0.9717], ["O", "4e", 0.1273, 0.6854, 0.112], ["O", "4e", 0.1768, 0.5821, 0.8726], ["O", "4e", 0.2892, 0.0877, 0.6236], ["O", "4e", 0.494, 0.6573, 0.1266]], "relaxed_in": "r²SCAN", "starting_structure": "a calculated one from the Materials Project", "slab": {"atoms": 140, "thickness_A": 18.5, "surface_cell": {"a": 10.53, "b": 11.73, "gamma": 68.9}}}, "ground_state": {"method": "r²SCAN", "program": "our DFT code", "energy_above_hull_meV_per_atom": 0, "magnetic_order_without_4f_moments": "none"}, "run_times": {"this_property": ["The learned potential PET-OMat, first guess at the structure, which DFT may not use (28 atoms): 11 s on 4 vCPUs (AMD EPYC).", "The learned potential PET-OMat, screening and relaxations of candidate slabs, 3 runs (at most 128 atoms): from 2.6 min (1 face) to 13 min (13 faces) on 16 vCPUs, summing to 19 min.", "Our DFT code, r²SCAN relaxation in a fixed cell, 8 runs (cell with vacuum): from 30 s (56 atoms, 6 k-points, 9 steps) to 96 s (140 atoms, 4 k-points, 7 steps) on 16 vCPUs, summing to 6.5 min.", "Our DFT code, r²SCAN single point, 11 runs (cell with vacuum): from 10 s (56 atoms, 4 k-points) to 58 s (140 atoms, 4 k-points) on 16 vCPUs (AMD EPYC), summing to 4.7 min.", "Our DFT code, r²SCAN single point, 4 runs: from 18 s (28 atoms, 3×3×3 k-mesh) to 40 s (56 atoms, 4 k-points, cell with vacuum) on 4 vCPUs, summing to 1.7 min.", "Our DFT code, r²SCAN single point with band energies, 4 runs (cell with vacuum): from 57 s (84 atoms, 9 k-points, bands at 20 k-points) to 2.6 min (140 atoms, 4 k-points, bands at 14 k-points) on 16 vCPUs (AMD EPYC), summing to 5.8 min.", "Our DFT code, r²SCAN single point with band energies (28 atoms, 20 k-points, bands at 1 k-point): 11 s on 4 vCPUs (Intel Xeon).", "Our DFT code, HSE06 single point with band energies (28 atoms, 20 k-points, bands at 2 k-points): 3.3 min on 16 vCPUs (AMD EPYC).", "Our DFT code, HSE06 single point (84 atoms, 4 k-points, cell with vacuum): 92 min on 32 vCPUs (AMD EPYC).", "Our DFT code, HSE06 single point, 3 runs (56 atoms, 4 k-points, cell with vacuum): 11 to 56 min each on 16 vCPUs (AMD EPYC), summing to 81 min.", "Together these used 81 vCPU-hours.", "These runs were for 4 cuts of its faces together."]}}